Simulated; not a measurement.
{"formula": "GaBr2", "space_group": "Pnna", "property": "lattice thermal conductivity", "of": {"temperature_K": 300}, "method": {"name": "the phonons' Boltzmann equation with three-phonon, four-phonon and isotope scattering, and wave-like tunnelling between branches, on forces from r²SCAN+rVV10", "program": "The DFT code, phono3py 4.13 and FourPhonon 1.3, with our own scripts for the force constants", "known_error": "In our tests near 300 K, some in PBEsol, crystals that were too anharmonic for this method or had imaginary modes came out at 0.3 to 4 times the measured value."}, "notes": ["An element's sites are numbered in the order in which the structure lists them.", "Wavevectors q are in the reciprocal axes of the conventional cell.", "The remaining notes are on the crystal's structure and ground state.", "The gap of a halide in r²SCAN+rVV10 is typically 25 to 35% too narrow, by our tests."], "caution": "Some of these results are doubtful; see the notes after them.", "values": {"conductivity_W_per_m_K": null}, "structure": {"cell": {"a": 7.51, "b": 9.819, "c": 9.962}, "sites": [["Ga", "4c", 0.25, 0, 0.1808], ["Ga", "4d", 0.6422, 0.25, 0.25], ["Br", "8e", 0.0013, 0.0458, 0.3153], ["Br", "8e", 0.1635, 0.6859, 0.4512]], "relaxed_in": "r²SCAN+rVV10", "starting_structure": "a calculated one from the Materials Project"}, "ground_state": {"method": "r²SCAN+rVV10", "program": "dft", "energy_above_hull_meV_per_atom": 21, "magnetic_order": "none"}, "notes_on_the_results": {"notes": ["The conductivity isn't settled, since at 300 K the calculated widths of its phonons are on average 13.2% of their frequencies, and we trust this perturbation theory only up to 8%. Without four-phonon scattering, whose calculated rates are unsure once they are so high, the mean width would be 7.5%. The fitted force constants give no imaginary phonon.", "The solution itself came to 0.25 W/(m K), as a mean over directions. That and the figures below may be far off, and count as no values. In our tests, crystals that were too anharmonic mostly came out at 0.4 to 0.9 times their measured conductivities, but CuI at 4 times. The force constants were fitted to the forces in 58 randomly displaced supercells, with Born charges found by perturbation theory with r²SCAN.", "By direction, the solution came to 0.27 W/(m K) along a, 0.28 along b and 0.20 along c.", "The heat capacity is 1.31 MJ/(m³ K). In displacements as large as classical thermal motion's, the cubic forces are 22% of the harmonic ones. The strongest bonds set that figure, which says little of a loosely held atom. Over all the modes, most of which carry little heat, the phonons' widths are on average 13.2% of their frequencies, and would be 7.5% without four-phonon scattering. Four-phonon collisions make 26% of the scattering of those that carry the heat.", "Half of the heat is carried by phonons below 19 cm⁻¹, and nine tenths below 74, in a spectrum that reaches 293 and whose widest gap runs from 117 to 202. Half is carried by free paths of over 3.4 nm, in modes that hold 0.87% of the heat capacity. Half is carried by phonons that are faster than 1.1 km/s, and half by those that live longer than 3.2 ps. These medians follow whichever modes still carry the heat, so more scattering can raise them.", "By frequency, in steps of 50 cm⁻¹ from zero, the shares of the heat are 85, 8, 1, 0, 0 and 6%. By branch, counted from the lowest at each wavevector, the first 6 carry 22, 26, 18, 6, 2 and 1%, and the other 66 together 25%.", "These are the 8 modes with the largest shares of the heat on this mesh of 245 wavevectors, each with its number of equivalent wavevectors, its frequency, speed and lifetime, and their joint share: branch 3 at q = (0, 1/7, 0), ×2, 12 cm⁻¹, 2.3 km/s, 12 ps, 3.9%; branch 3 at q = (1/7, 0, 0), ×2, 17 cm⁻¹, 2.4 km/s, 5.7 ps, 3.0%; branch 2 at q = (1/7, 1/7, 0), ×4, 12 cm⁻¹, 1.4 km/s, 11 ps, 2.9%; branch 2 at q = (1/7, 1/7, 1/5), ×8, 15 cm⁻¹, 1.3 km/s, 5.3 ps, 2.5%; branch 3 at q = (1/7, 1/7, 0), ×4, 19 cm⁻¹, 2.1 km/s, 4.0 ps, 2.5%; branch 2 at q = (0, 1/7, 1/5), ×4, 11 cm⁻¹, 1.4 km/s, 8.4 ps, 2.4%; branch 3 at q = (0, 1/7, 1/5), ×4, 18 cm⁻¹, 2.0 km/s, 4.2 ps, 2.4%; branch 2 at q = (0, 1/7, 0), ×2, 6 cm⁻¹, 1.3 km/s, 19 ps, 2.1%. The modes nearest Γ also stand for the longer waves that the mesh misses, so their shares, and those of the lowest frequencies, depend on the mesh. The four-phonon rates are sampled at random, so the lifetime and share of a mode that is scattered mostly that way can be far off.", "It would be 18% higher without four-phonon scattering, the same with one isotope of each element, and the same by relaxation times. Tunnelling between modes gives 59% of it, or 0.15 W/(m K), which is left out of the shares of the heat above. Our own correction for the longest sound waves, which phono3py's mesh samples poorly, gives 6% of the conductivity. In grains of 100 nm, whose walls scatter every phonon, it is 0.24 W/(m K), or 96% as much. That includes 0.15 W/(m K) of tunnelling, which was calculated again with the walls' scattering added to the modes' widths. Of the heat in those grains, tunnelling aside, half is carried below 19 cm⁻¹ and nine tenths below 76, and the lowest three branches carry 65%. With tunnelling, the conductivity within such a grain is 0.26 W/(m K) along a, 0.27 along b and 0.20 along c. Tunnelling isn't calculated again for the mean values without four-phonon scattering and with one isotope of each element, but is held at 0.15 W/(m K).", "By the fitted force constants, the lowest optical mode at Γ is 19 cm⁻¹, moving the atoms mostly along b, with 58% of its kinetic energy on Br (34% on Br2 and 24% on Br1) and 42% on Ga (33% on Ga2); and the lowest mode of the waves that double the cell, at q = (0, 0, 1/2), is 13 cm⁻¹, moving the atoms mostly along b, with 65% of its kinetic energy on Br (33% on Br2 and 32% on Br1) and 35% on Ga (21% on Ga2 and 14% on Ga1). Under 40 cm⁻¹ the fit can be off by tens of cm⁻¹, and can hide a weak instability. A mode can be low because its atoms are heavy, so these shares needn't show which atom is held most loosely.", "At 300 K its phonons are strongly damped. Heat then also shifts their frequencies, which is left out, and can change the value by a third or more.", "A separate calculation of its harmonic spectrum, by frozen waves, found no imaginary mode at its own wavevectors.", "The remaining notes are on the crystal's structure and ground state.", "The crystal lies 21 meV per atom above another structure of this formula, one from Alexandria in space group C2/m."]}, "run_times": {"this_property": ["Drawing of randomly displaced supercells: 2 s on 4 vCPUs (Intel Xeon).", "r²SCAN+rVV10 single point, 62 runs: from 6 s (72 atoms, 1 k-point) to 36 s (120 atoms, 4 k-points) on 16 vCPUs (AMD EPYC), summing to 15 min.", "r²SCAN DFPT permittivity and Born charges with their ground state (24 atoms, 3×3×3 k-mesh, further k-points of its own for the field's response): 22 s on 16 vCPUs (AMD EPYC).", "phono3py and FourPhonon, phonon Boltzmann transport with three-phonon scattering and randomly sampled four-phonon processes, after a fit of force constants to given forces (24 atoms, 245 three-phonon q-points): 3.6 min on 16 vCPUs (AMD EPYC).", "Together these used 5.0 vCPU-hours."]}}